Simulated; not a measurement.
{"formula": "TlHgSbS3", "space_group": "P2_1/m", "property": "spin–orbit splittings at the band edges", "method": {"name": "r²SCAN with spin–orbit coupling", "program": "dft", "known_error": "In our tests on 11 semiconductors with no atom heavier than tellurium, r²SCAN's split-off energies were typically 5% under the measured ones (in Carrier and Wei, arXiv:cond-mat/0403409), while its gaps are usually too narrow, and its spin splittings have had only one test against measurement (Sakano et al., arXiv:1205.3005)."}, "notes": ["The bands, and so the gap, were made self-consistent with spin–orbit coupling, with no atom moved.", "The crystal has an inversion, which with time reversal keeps every level twofold, so no band's spins are split.", "Coordinates of k are in the reciprocal axes of the conventional cell.", "The remaining notes are on the crystal's structure and ground state.", "Without spin–orbit coupling, a narrow gap in r²SCAN+rVV10 of a compound of Sb, Te, Hg or Tl can be too wide as well as too narrow."], "caution": "The crystal's structure or ground state is in some doubt; see the notes after the results.", "values": {"r²SCAN_gap_without_the_coupling_eV": 1.16, "r²SCAN_gap_with_the_coupling_eV": 1.1, "valence_top_at": "Γ", "conduction_bottom_at": "near k = (0.08, 0, 0.04)", "valence_spin_splitting_meV": 0, "valence_spin_splitting_coefficient_α_eV_Å": 0, "conduction_spin_splitting_meV": 0, "conduction_spin_splitting_coefficient_α_eV_Å": 0}, "structure": {"cell": {"a": 7.852, "b": 3.972, "c": 10.009, "beta": 88.87}, "sites": [["Tl", "2e", 0.0306, 0.25, 0.1715], ["Hg", "2e", 0.2118, 0.25, 0.5241], ["Sb", "2e", 0.5102, 0.25, 0.172], ["S", "2e", 0.2708, 0.25, 0.7644], ["S", "2e", 0.6732, 0.25, 0.9583], ["S", "2e", 0.8066, 0.25, 0.6251]], "relaxed_in": "r²SCAN+rVV10", "starting_structure": "a calculated one from the Alexandria database"}, "ground_state": {"method": "r²SCAN+rVV10", "program": "dft", "energy_above_hull_meV_per_atom": 66, "magnetic_order": "none"}, "notes_on_the_results": {"notes": ["Without the coupling, neither edge is a threefold level that lies clear of the other bands, so no split-off energy is given.", "The remaining notes are on the crystal's structure and ground state.", "The crystal's relaxation moved far from the starting structure."]}, "run_times": {"this_property": ["r²SCAN single point, 2 runs (12 atoms): 12 s (36 k-points) and 22 s (120 k-points) on 4 vCPUs (Intel Xeon).", "r²SCAN single point with band energies (12 atoms, 36 k-points, bands at 85 k-points): 14 s on 16 vCPUs (Intel Xeon).", "r²SCAN single point with band energies (12 atoms, 36 k-points, bands at 5 k-points): 12 s on 4 vCPUs (Intel Xeon).", "r²SCAN+SOC single point with band energies (12 atoms, 36 k-points, with a search for the band edges over many further k-points): 26 s on 16 vCPUs (Intel Xeon).", "Together these used 14 vCPU-minutes."]}}